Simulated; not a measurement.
{"formula": "Sr4AgZn3", "space_group": "Pmm2", "property": "surface energy and work function", "of": {"face": "(1 0 0)", "terminations": ["Sr2AgZn, with Sr2Zn2 at 2.32 Å beneath it as cut", "Sr2Zn2, with Sr2AgZn at 2.32 Å beneath it as cut"]}, "method": {"name": "r²SCAN on a slab", "program": "dft", "known_error": "In our r²SCAN tests, work functions were 0.2 eV too low on average and up to 0.7 (37 faces of 16 crystals), and five elements' mean surface energies within 21% of measurement; compounds' are untested."}, "notes": ["The surface stress is rough: in our test on one face of a metal, it went from 0.8 to 1.9 N/m with the mesh and the thickness.", "The cut breaks 16.6 Sr–Zn (3.28 to 3.42 Å), 7.4 Sr–Sr (4.13 Å) and 5.5 Sr–Ag (3.35 to 3.41 Å) bonds per nm², for the two new faces together.", "The slab's two sides differ, so its energy and stress are their means, and any pair of numbers is in the order of the terminations.", "The slab is bare and stoichiometric. A learned potential (PET-OMat) chose its cut and starting positions, from which r²SCAN relaxed it, with its middle held. A reconstruction may have been missed, and no other thickness was tried."], "structure": {"cell": {"a": 4.643, "b": 4.581, "c": 11.859}, "sites": [["Sr", "1a", 0, 0, 0], ["Sr", "1b", 0, 0.5, 0.2838], ["Sr", "1c", 0.5, 0, 0.4982], ["Sr", "1d", 0.5, 0.5, 0.7858], ["Ag", "1a", 0, 0, 0.7018], ["Zn", "1b", 0, 0.5, 0.5823], ["Zn", "1c", 0.5, 0, 0.1959], ["Zn", "1d", 0.5, 0.5, 0.0873]], "relaxed_in": "r²SCAN", "starting_structure": "a calculated one from the Alexandria database", "slab": {"atoms": 24, "thickness_A": 13.9, "surface_cell": {"a": 4.58, "b": 11.86, "gamma": 90.0}}}, "values": {"mean_surface_energy_J_per_m2": 0.6, "work_function_eV": [2.84, 2.86], "mean_tensile_surface_stress_averaged_over_directions_N_per_m": 0.3, "outer_atoms_move_out_from_slab_middle_A": [{"Sr": -0.1, "Ag": -0.21, "Zn": -0.18}, {"Sr": -0.07, "Zn": -0.23}]}, "ground_state": {"method": "r²SCAN", "program": "dft", "energy_above_hull_meV_per_atom": 5, "magnetic_order": "none"}, "run_times": {"this_property": ["The learned potential PET-OMat, first guess at the structure, which DFT may not use (8 atoms): 10 s on 4 vCPUs (AMD EPYC).", "The learned potential PET-OMat, screening and relaxations of candidate slabs, 3 runs (at most 112 atoms): from 25 s (1 face) to 2.7 min (12 faces) on 16 vCPUs (AMD EPYC), summing to 3.6 min.", "r²SCAN relaxation in a fixed cell, 4 runs (cell with vacuum): from 12 s (8 atoms, 64 k-points, 3 steps) to 66 s (24 atoms, 32 k-points, 4 steps) on 16 vCPUs, summing to 2.5 min.", "r²SCAN single point, 2 runs (8 atoms, 144 k-points, cell with vacuum): 57 to 58 s each on 4 vCPUs (Intel Xeon).", "r²SCAN single point, 5 runs: from 11 s (8 atoms, 840 k-points) to 63 s (24 atoms, 60 k-points, cell with vacuum) on 16 vCPUs, summing to 3.1 min.", "Together these used 2.6 vCPU-hours.", "These runs were for 4 cuts of its faces together."]}}